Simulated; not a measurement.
{"formula": "Mg2GeO4", "space_group": "Fd-3m", "property": "phonon spectrum", "method": {"name": "harmonic phonons by finite displacements in r²SCAN", "program": "The DFT code for the forces and phonopy 4.13 for the interpolation, with our own scripts for the force constants and sums", "known_error": "In our tests of r²SCAN on insulators without moments, the highest optical frequency at Γ, without any longitudinal shift, was typically 1.3% from the measured one (91 crystals) and the entropy at 298 K 1.2% (62), with nine in ten within about 6 and 4%, but one soft polar mode was 30% too low."}, "notes": ["The force constants are from frozen waves at 8 distinct wavevectors, on a superlattice that is at least 23 Å across.", "The LO–TO splitting is from Born charges and ε∞ found by perturbation theory with r²SCAN.", "The optical frequencies at Γ are without the shift of the longitudinal modes.", "The sums over the modes are given whether or not the crystal survives to each temperature, and leave out anharmonicity and thermal expansion.", "An instability between the calculated wavevectors could be missed, as could a weak one to a uniform strain.", "The Debye temperature is that of a Debye spectrum with the same mean frequency, and can lie far from the usual one, which rests on the sound waves.", "The dispersion's lines are in the reciprocal axes of the conventional cell, and run from Γ up to the wave that doubles the primitive cell. At ζ = 0 the longitudinal modes have their shift for that direction.", "The remaining notes are on the crystal's structure and ground state.", "The measured crystal that matches it was made under high pressure, and may be only metastable at normal pressure.", "The gap in r²SCAN is typically 20 to 30% too narrow, by our tests."], "caution": "The crystal's structure or ground state is in some doubt; see the notes after the results.", "structure": {"origin_choice": 2, "cell": {"a": 8.248}, "sites": [["Mg", "16c", 0, 0, 0], ["Ge", "8b", 0.375, 0.375, 0.375], ["O", "32e", 0.2502, 0.2502, 0.2502]], "relaxed_in": "r²SCAN", "starting_structure": "a measured one from the Crystallography Open Database"}, "values": {"has_imaginary_modes": false, "highest_frequency_cm-1": 807, "optical_frequencies_at_gamma_cm-1": [212, 212, 212, 214, 214, 214, 267, 267, 267, 336, 336, 336, 343, 343, 344, 344, 404, 404, 404, 429, 429, 429, 481, 481, 481, 519, 519, 519, 521, 521, 551, 663, 663, 663, 666, 666, 666, 758, 771], "highest_longitudinal_frequency_at_gamma_cm-1": 807, "frequencies_at_zone_boundary_cm-1": {"L": [147, 147, 154, 154, 202, 214, 225, 225, 240, 303, 303, 333, 336, 336, 356, 369, 369, 372, 388, 388, 406, 422, 422, 423, 423, 434, 434, 493, 495, 495, 533, 533, 544, 556, 662, 662, 667, 667, 734, 734, 775, 797], "X": [167, 167, 191, 191, 216, 216, 224, 224, 293, 293, 305, 305, 334, 334, 341, 341, 346, 346, 419, 419, 425, 425, 426, 426, 442, 442, 471, 471, 479, 479, 533, 533, 537, 537, 659, 659, 671, 671, 744, 744, 779, 779]}, "dispersion_cm-1": {"(ζ, 0, 0)": {"ζ = 0": [0, 0, 0, 212, 212, 212, 214, 214, 214, 267, 267, 271, 336, 336, 336, 343, 343, 344, 344, 404, 404, 429, 429, 429, 476, 481, 481, 519, 519, 519, 521, 521, 525, 551, 663, 663, 666, 666, 666, 758, 771, 808], "ζ = 1/2": [103, 103, 159, 203, 209, 209, 221, 221, 243, 268, 268, 284, 327, 341, 342, 370, 381, 381, 386, 396, 396, 425, 425, 442, 442, 445, 450, 477, 509, 518, 528, 529, 539, 539, 662, 662, 668, 668, 707, 757, 768, 799], "ζ = 1": [167, 167, 191, 191, 216, 216, 224, 224, 293, 293, 305, 305, 334, 334, 341, 341, 346, 346, 419, 419, 425, 425, 426, 426, 442, 442, 471, 471, 479, 479, 533, 533, 537, 537, 659, 659, 671, 671, 744, 744, 779, 779]}, "(ζ, ζ, 0)": {"ζ = 0": [0, 0, 0, 212, 212, 212, 214, 214, 214, 267, 267, 271, 336, 336, 336, 343, 343, 344, 344, 404, 404, 429, 429, 429, 476, 481, 481, 519, 519, 519, 521, 521, 525, 551, 663, 663, 666, 666, 666, 758, 771, 808], "ζ = 1/2": [127, 145, 180, 201, 203, 208, 214, 242, 257, 257, 263, 324, 336, 354, 364, 367, 371, 382, 386, 390, 397, 414, 420, 421, 430, 453, 454, 472, 493, 511, 525, 540, 540, 546, 661, 662, 667, 668, 725, 756, 767, 794], "ζ = 1": [167, 167, 191, 191, 216, 216, 224, 224, 293, 293, 305, 305, 334, 334, 341, 341, 346, 346, 419, 419, 425, 425, 426, 426, 442, 442, 471, 471, 479, 479, 533, 533, 537, 537, 659, 659, 671, 671, 744, 744, 779, 779]}, "(ζ, ζ, ζ)": {"ζ = 0": [0, 0, 0, 212, 212, 212, 214, 214, 214, 267, 267, 271, 336, 336, 336, 343, 343, 344, 344, 404, 404, 429, 429, 429, 476, 481, 481, 519, 519, 519, 521, 521, 525, 551, 663, 663, 666, 666, 666, 758, 771, 808], "ζ = 1/4": [82, 82, 150, 196, 196, 208, 216, 229, 229, 267, 267, 297, 348, 348, 352, 353, 353, 370, 370, 401, 401, 421, 422, 434, 434, 456, 456, 508, 508, 515, 529, 529, 533, 550, 662, 662, 666, 666, 695, 754, 772, 802], "ζ = 1/2": [147, 147, 154, 154, 202, 214, 225, 225, 240, 303, 303, 333, 336, 336, 356, 369, 369, 372, 388, 388, 406, 422, 422, 423, 423, 434, 434, 493, 495, 495, 533, 533, 544, 556, 662, 662, 667, 667, 734, 734, 775, 797]}}, "density_of_states": {"bin_width_cm-1": 50, "percent_of_modes": [0, 1, 2, 7, 11, 6, 7, 13, 15, 7, 12, 0, 0, 10, 3, 6, 0]}, "mean_frequency_cm-1": 426, "mean_frequency_by_element_cm-1": {"Mg": 358, "Ge": 299, "O": 491}, "debye_temperature_of_the_mean_frequency_K": 817, "widest_gap_cm-1": 103, "branch_groups": [{"branches": 34, "range_cm-1": [0, 556], "kinetic_energy_percent": {"O": 50, "Mg": 35, "Ge": 15}}, {"branches": 8, "range_cm-1": [659, 807], "kinetic_energy_percent": {"O": 87, "Ge": 11}}], "zero_point_energy_meV_per_atom": 79.2, "vibrational_free_energy_meV_per_atom": {"50 K": 79, "100 K": 79, "200 K": 74, "298 K": 63, "600 K": -4, "1000 K": -148}, "vibrational_entropy_J_per_K_mol_atoms": {"50 K": 0.3, "100 K": 1.9, "200 K": 7.7, "298 K": 13.8, "600 K": 28.1, "1000 K": 40.1}, "isochoric_heat_capacity_J_per_K_mol_atoms": {"50 K": 0.8, "100 K": 4.6, "200 K": 12.7, "298 K": 17.6, "600 K": 22.6, "1000 K": 24.1}, "isochoric_specific_heat_at_298_K_J_per_g_K": 0.664, "mean_on_site_force_constant_N_per_m": {"Mg": 202, "Ge": 535, "O": 255}, "rms_displacement_along_one_axis_at_298_K_Å": {"Mg": 0.065, "Ge": 0.053, "O": 0.065}, "rms_displacement_along_one_axis_at_0_K_Å": {"Mg": 0.047, "Ge": 0.032, "O": 0.05}}, "measured": ["The measured highest zone-centre phonon that isn't an LO mode is 777 cm⁻¹, at room temperature (quoted by Pramanik et al., arXiv:2012.13310, 2020).", "A measured frequency includes anharmonicity, which a harmonic one leaves out, and a mode that the measurement doesn't see can lie higher.", "Measured: highest zone-centre phonon 777 cm⁻¹ (powder, Raman)."], "ground_state": {"method": "r²SCAN", "program": "dft", "energy_above_hull_meV_per_atom": 0, "magnetic_order": "none"}, "notes_on_the_results": {"notes": ["The zone's boundary is listed only where a wave doubles the cell. The softest mode there has 59% of its kinetic energy on Ge, 25% on O and 16% on Mg, and moves the atoms mostly across the wavevector. Mg moves furthest.", "The remaining notes are on the crystal's structure and ground state.", "Learned potentials relaxed some other structures of this formula and put them higher, and DFT didn't calculate them, so one may still be lower."]}, "run_times": {"this_property": ["r²SCAN single point, 15 runs: from 6 s (14 atoms, 4×4×4 k-mesh) to 65 s (28 atoms, 32 k-points) on 4 vCPUs, summing to 9.7 min.", "r²SCAN single point, 33 runs (56 atoms, 16 k-points): 23 s to 3.0 min each on 16 vCPUs, summing to 21 min.", "r²SCAN DFPT permittivity and Born charges with their ground state (14 atoms, 4×4×4 k-mesh, 4×4×4 k-mesh for the field's response in a reduced basis): 2.4 min on 4 vCPUs (Intel Xeon).", "phonopy, phonon spectrum and thermal properties from given force constants (14 atoms): 6 s on 4 vCPUs (AMD EPYC).", "phonopy, phonon density of states from given force constants (14 atoms): 4 s on 4 vCPUs (AMD EPYC).", "phonopy, phonon dispersion from given force constants (14 atoms): 4 s on 4 vCPUs (AMD EPYC).", "Together these used 6.3 vCPU-hours."]}}